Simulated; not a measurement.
{"formula": "Sb2O3", "space_group": "C2/m", "property": "Bader charges", "method": {"name": "r²SCAN+rVV10, with Bader's analysis of the density", "program": "our DFT code", "known_error": "In our tests on over 100 crystals, our DFT code's and VASP's mean charges of an element differed by 0.01 e in the median, and by about 0.3 e at most, in perchlorates, where our DFT code's match a calculation with all the electrons."}, "notes": ["A Bader charge is not an oxidation state: in a salt it's usually smaller, and in an alloy it also counts how the atoms share the space.", "Our own script averages the atoms' charges, and gives any maximum of the density on a bond between two like atoms of a non-metal or metalloid to those atoms.", "The values leave out spin–orbit coupling.", "The remaining notes are on the crystal's structure and ground state.", "The gap in r²SCAN+rVV10 is typically 20 to 30% too narrow, by our tests."], "structure": {"cell": {"a": 14.536, "b": 4.136, "c": 5.848, "beta": 99.98}, "sites": [["Sb", "4i", 0.1013, 0, 0.3122], ["Sb", "4i", 0.3488, 0, 0.2304], ["O", "4i", 0.1511, 0, 0.6527], ["O", "4i", 0.2127, 0, 0.1694], ["O", "4i", 0.3798, 0, 0.5822]], "relaxed_in": "r²SCAN+rVV10", "starting_structure": "a calculated one from the Alexandria database"}, "values": {"mean_charges_e": {"Sb": 1.95, "O": -1.3}, "mean_basin_volumes_Å3": {"Sb": 21.5, "O": 14.5}}, "ground_state": {"method": "r²SCAN+rVV10", "program": "our DFT code", "energy_above_hull_meV_per_atom": 36, "magnetic_order": "none"}, "notes_on_the_results": {"notes": ["The remaining notes are on the crystal's structure and ground state.", "The crystal's relaxation began in space group P-1 with 10 atoms in the primitive cell, and ended within 0.03 Å of the higher symmetry of space group C2/m.", "The crystal lies 36 meV per atom above another structure of this formula, a measured one (COD 9007587) in space group Pccn, whose strongest bonds, judged by their lengths, form a three-dimensional network.", "Another structure of this formula, a measured one (COD 9007609) in space group Fd-3m, made of separate Sb₄O₆ molecules, lies 32 meV per atom below the crystal."]}, "run_times": {"this_property": ["Our DFT code, r²SCAN+rVV10 single point with Bader charges (10 atoms, 240 k-points): 15 s on 16 vCPUs (Intel Xeon)."]}}